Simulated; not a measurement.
{"formula": "LaFeGa2", "space_group": "Cmmm", "property": "plasma frequency and Fermi velocity", "method": {"name": "r²SCAN", "program": "The DFT code and BoltzTraP2 26.3.1", "known_error": "In our tests on 28 metals, its plasma frequencies missed the measured ones by 13% in the median and were mostly too high, most of all in the magnets Fe and FeSn, at 1.7 and 2.6 times the measured."}, "notes": ["BoltzTraP2 interpolated the bands from 3961 irreducible k-points. The sums over the Fermi surface are at 300 K, without spin–orbit coupling. The plasma frequency is Drude's, unscreened. All electrons are taken to have one mean free path λ, which isn't calculated. Correlations that make electrons heavier are left out.", "These are the figures of the magnetic order that is given, and can change much with that order.", "The remaining notes are on the crystal's structure and ground state.", "r²SCAN puts the magnetic metals Cr, Fe and Co too low in energy beside many of their compounds, so one that has been made can seem unstable, most of all where that element is among its competing phases.", "r²SCAN can give a metal moments that are too large, or that the real one lacks, and can choose the wrong order."], "values": {"plasma_frequency_eV": 1.2, "rms_fermi_velocity_1e5_m_per_s": 1.91, "resistivity_times_mean_free_path_1e-16_ohm_m2": 74.1, "lowest_plasma_frequency_eV": 0.91, "highest_plasma_frequency_eV": 1.47, "resistivity_times_mean_free_path_along_best_axis_1e-16_ohm_m2": 56.6, "resistivity_times_mean_free_path_along_worst_axis_1e-16_ohm_m2": 104}, "structure": {"cell": {"a": 4.317, "b": 17.67, "c": 4.403}, "sites": [["La", "4i", 0, 0.3558, 0], ["Fe", "4j", 0, 0.0694, 0.5], ["Ga", "2a", 0, 0, 0], ["Ga", "2c", 0.5, 0, 0.5], ["Ga", "4j", 0, 0.2103, 0.5]], "relaxed_in": "r²SCAN", "starting_structure": "a calculated one from the Open Quantum Materials Database"}, "ground_state": {"method": "r²SCAN", "program": "dft", "energy_above_hull_meV_per_atom": 163, "magnetic_order": "antiferromagnetic"}, "notes_on_the_results": {"notes": ["The plasma frequency is 1.47 eV along a, 1.16 along c and 0.91 along b, with a root mean square of 1.20. On their own k-mesh, these sums have 0.32 states per eV and atom at the Fermi level.", "The resistivity times λ is 56.6 × 10⁻¹⁶ Ω m² along a, 75.7 along c and 104 along b, with a harmonic mean of 74.1."]}, "run_times": {"this_property": ["r²SCAN single point with band energies, 17 runs (16 atoms, 288 k-points, spin-polarised): from 2.1 min (bands at 466 k-points) to 5.1 min (bands at 566 k-points) on 16 vCPUs, summing to 49 min.", "BoltzTraP2, band interpolation and Boltzmann transport, 4 runs (16 atoms, 16 bands): from 3 s (185 irreducible k-points) to 10 s (1,397 irreducible k-points) on 4 vCPUs (Intel Xeon), summing to 23 s.", "BoltzTraP2, band interpolation and Boltzmann transport (16 atoms, 16 bands, 3,961 irreducible k-points): 39 s on 32 vCPUs (Intel Xeon).", "Together these used 13 vCPU-hours."]}}